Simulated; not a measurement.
{"formula": "Sr3Au4Ga4", "space_group": "Immm", "property": "orbital make-up of the electronic states", "method": {"name": "r²SCAN, with Löwdin's projections of the states", "program": "our DFT code", "known_error": "In our tests on 61 crystals, our DFT code and VASP agreed within 0.05 eV on a centre and 1 point on a share nine times in ten, but another choice of orbitals often changes a share by 10 to 60% of itself, and typically moves a centre by 0.1 eV, or by 0.3 for an early metal's d and 0.7 for a metal's p."}, "notes": ["Our DFT code projects the states on free atoms' orbitals, made orthogonal by Löwdin's method, and our own script averages over energy, so counts and shares are approximate.", "A shell's centre is the mean energy of the middle 80% of its filled states, over all its element's atoms, and its marks are the means around their 10% and 90% points. Its count includes its share of the bonds, so a formally empty shell has one too.", "Energies are from the Fermi level, and states are counted down to −12 eV, or −17 for Ga 4s and Ga 4p. A shell may have gaps between its marks, so its centre is a mean and needn't be a level. Weight in a distant band can pull a mark far out, and the centre too.", "Densities of states are of both spins, and are converged to about 5%, except beside narrow peaks and in dips. Those at the Fermi level are averaged over about 0.1 eV, so beside a steep edge they take in its tail.", "The rest of the states lies in shells that aren't named, such as most elements' outer s, or in no orbital, as between the atoms. Most metals' empty p shells aren't projected on, so their neighbours' counts and shares take in part of that weight.", "The empty d shell of Sr is projected on for the shares, and not for the counts.", "The d shell of Sr is wide enough to take in part of the neighbours' states, so its weight at the Fermi level can be too high.", "These states are calculated without spin–orbit coupling, which would split Au 5d."], "values": {"filled_shells": {"Au 5d": {"electrons_per_atom": 9.6, "centre_eV": -5.0, "lower_mark_eV": -6.0, "upper_mark_eV": -3.9}, "Ga 4s": {"electrons_per_atom": 1.5, "centre_eV": -6.21, "lower_mark_eV": -8.7, "upper_mark_eV": -1.7}, "Ga 4p": {"electrons_per_atom": 2.5, "centre_eV": -2.66, "lower_mark_eV": -6.3, "upper_mark_eV": -0.3}}, "states_at_the_fermi_level_per_eV_per_atom": 0.51, "mean_states_per_eV_per_atom_in_ranges_from_the_fermi_level": {"−1.5 to 0 eV": 0.42, "−0.3 to 0 eV": 0.47, "0 to 0.3 eV": 0.54, "0 to 1.5 eV": 0.47}, "shares_at_the_fermi_level_percent": {"Ga 4p": 49, "Sr 4d": 27, "Au 5d": 7, "Ga 4s": 5, "the rest": 12}, "states_at_the_fermi_level_per_eV_per_atom_of_its_element": {"Sr 4d": 0.51, "Au 5d": 0.096, "Ga 4s": 0.063, "Ga 4p": 0.68}}, "structure": {"cell": {"a": 4.378, "b": 4.506, "c": 26.423}, "sites": [["Sr", "2a", 0, 0, 0], ["Sr", "4j", 0.5, 0, 0.3508], ["Au", "4i", 0, 0, 0.4463], ["Au", "4j", 0.5, 0, 0.1961], ["Ga", "4i", 0, 0, 0.2504], ["Ga", "4j", 0.5, 0, 0.0992]], "relaxed_in": "r²SCAN", "starting_structure": "a calculated one from the Alexandria database"}, "ground_state": {"method": "r²SCAN", "program": "our DFT code", "energy_above_hull_meV_per_atom": 8, "magnetic_order": "none"}, "notes_on_the_results": {"notes": ["Within 1.5 eV of the Fermi level the density of states, per eV and atom and averaged over about 0.1 eV, is highest (0.55) at +0.10 eV. Within 1.5 eV of the Fermi level it is lowest (0.31) at −1.35 eV."]}, "run_times": {"this_property": ["Our DFT code, r²SCAN single point with density of states, 2 runs (11 atoms, 8×8×8 k-mesh, 15×15×15 k-mesh for the density of states): 68 to 72 s each on 16 vCPUs (AMD EPYC).", "Of these, the runs added for the analysis of the shells (methods run: r²SCAN) used 18 vCPU-minutes.", "Of these, the runs added for the analysis of the Fermi level (methods run: r²SCAN) used 19 vCPU-minutes.", "A calculation may also rest on runs that weren't added for it."]}}